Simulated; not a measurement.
{"material": "amorphous Zr₅₁Hf₂₉Lu₁₂Ti₈ oxide", "nominal_atomic_percent": {"Hf": 9.86, "Lu": 4.08, "O": 65.99, "Ti": 2.72, "Zr": 17.35}, "how_its_cells_were_made": "The learned potential PET-MAD-S 1.6 cooled 6 melts of about 101 atoms (starting temperature 4000 to 4500 K) at 88 to 260 K/ps, with its pressure corrected to DFT's, to 45% of their starting temperature, and then to 300 K in a few ps. VASP, in r²SCAN+rVV10 without spin, then relaxed each glass's atoms and volume at 0 K. Springs kept the hot anions from pairing. So fast a quench leaves more disorder than a real glass has, and the composition may really crystallise or unmix.", "cell": "Number 4 of 6. One cell's values scatter about the glass's.", "atoms_in_the_cell": {"Hf": 10, "Lu": 4, "O": 66, "Ti": 3, "Zr": 17}, "structure": {"method": "A learned potential's quench, last relaxed in r²SCAN+rVV10 by our DFT code.", "cubic_cell_side_angstrom": 10.599, "positions_angstrom": {"Hf": [[4.06, 6.27, 8.72], [10.17, 9.01, 6.83], [6.96, 0.37, 7.76], [2.06, 7.31, 1.4], [8.57, 9.78, 3.4], [9.49, 4.65, 4.99], [9.47, 3.02, 9.49], [4.53, 3.11, 9.84], [5.07, 5.29, 5.37], [6.5, 1.89, 4.65]], "Lu": [[4.12, 4.64, 2.31], [10.36, 2.41, 2.31], [7.04, 3.8, 7.48], [1.64, 4.64, 7.38]], "O": [[9.59, 8.54, 1.88], [6.89, 5.58, 6.3], [3.56, 5.72, 6.82], [8.18, 0.83, 4.43], [10.59, 1.88, 8.21], [0.43, 2.57, 0.12], [3.28, 7.56, 10.19], [0.89, 5.2, 5.39], [3.24, 5.04, 4.33], [6.91, 8.58, 3.68], [2.48, 2.95, 6.3], [5.07, 8.93, 1.22], [3.25, 3.04, 0.81], [5.36, 7.36, 5.25], [5.53, 4.81, 8.9], [7.58, 5.87, 1.65], [7.75, 3.55, 4.5], [5.01, 10.39, 8.18], [8.26, 4.83, 9.21], [9.04, 8.84, 5.13], [2.92, 5.59, 0.92], [1.8, 0.67, 1.03], [5.8, 4.2, 0.76], [8.89, 10.55, 7.27], [9.19, 6.98, 7.02], [10.25, 0.28, 2.81], [6.54, 2.12, 2.57], [9.6, 8.62, 8.88], [0.3, 0.15, 5.72], [8.77, 6.38, 4.18], [5.56, 0.57, 5.9], [7.81, 1.88, 9.22], [1.81, 9.11, 2.67], [1.07, 9.88, 8.17], [1.42, 3.79, 2.39], [7.76, 10.29, 1.55], [2.96, 4.58, 9.21], [8.49, 7.19, 10.45], [0.87, 6.68, 3.03], [8.54, 2.8, 0.94], [2.98, 10.04, 9.76], [1.08, 8.27, 5.58], [1.18, 6.93, 8.32], [1.05, 8.57, 0.15], [4.5, 10.58, 3.27], [0.24, 4.59, 9.08], [5.83, 5.04, 3.51], [10.51, 2.79, 4.61], [9.45, 4.41, 2.79], [7.56, 1.95, 6.55], [3.08, 0.09, 6.25], [3.59, 7.06, 2.82], [5.3, 3.28, 5.9], [5.74, 7.28, 9.49], [10.01, 10.57, 10.59], [3.41, 8.66, 4.78], [3.68, 8.18, 7.89], [5.09, 1.3, 0.33], [7.15, 9.98, 9.72], [2.96, 1.99, 8.8], [0.33, 6.03, 0.65], [3.95, 2.77, 3.4], [6.72, 8.97, 6.82], [5.53, 2.27, 8.27], [1.99, 1.3, 3.61], [9.31, 3.78, 6.84]], "Ti": [[8.76, 9.19, 10.43], [1.97, 8.52, 9.05], [0.57, 9.95, 1.52]], "Zr": [[7.5, 7.49, 5.55], [7.11, 1.25, 0.62], [9.5, 6.49, 2.13], [6.85, 5.81, 10.34], [9.62, 1.64, 6.28], [7.37, 4.03, 2.52], [4.93, 8.61, 3.17], [2.11, 6.87, 4.55], [2.03, 3.29, 4.31], [1.55, 4.33, 0.25], [4.02, 1.73, 6.96], [3.57, 1.31, 2.09], [9.77, 6.52, 8.91], [1.42, 0.86, 9.49], [1.9, 10.14, 4.67], [4.67, 9.18, 6.42], [4.83, 9.19, 9.88]]}}, "density": {"method": "The volume that VASP's r²SCAN+rVV10 gave after the learned potential's quench.", "known_error": "It was 4% from the measured density (root mean square) in 45 oxide glasses and dense films.", "g_per_cm3": 7.3}, "thermal_conductivity": {"method": "Calculated by the harmonic theory of Allen and Feldman, in r²SCAN+rVV10 without spin, by our plane-wave PAW DFT code. That relaxed the cell's atoms again at its volume, to 0.003 eV/Å, and found its force constants by perturbation theory, at 500 eV and Γ. They were interpolated to 4×4×4 wavevectors, with the long-ranged forces of the Born charges. A mode's diffusivity sums its couplings to the others by the heat flux, and we gave that sum's delta function a Gaussian's standard deviation of 1.1 meV, which is four spacings of the lower half of the modes. The modes have Bose–Einstein statistics, and the structure is frozen at every temperature. Anharmonicity, the long free paths of sound waves, any electrons' heat and a film's interfaces are left out.", "known_error": "It usually reads low, and it failed its check on films. For about 55 bulk oxide glasses at room temperature, it gave a median 0.8 of the measured value, and 0.65 to 1.1 for eight in ten. About a quarter of those were measured as diffusivities, which we multiplied by our own heat capacities. For 19 oxide and nitride films the median was 0.8 too, but that range was 0.5 to 1.6, and it predicted the changes between one laboratory's films no better than assuming none. In–Zn and In–Ga–Zn oxides read 0.45 to 0.75, and no oxide of Hf or Zr could be checked. Other temperatures are nearly unchecked, and the cold values can be much lower still, as Si₃N₄'s was at 100 K.", "at_300_k_w_per_m_k": 0.946, "along_x_y_and_z_at_300_k_w_per_m_k": [0.929, 0.967, 0.942], "by_temperature_w_per_m_k": {"100 K": 0.436, "150 K": 0.63, "200 K": 0.773, "250 K": 0.875, "300 K": 0.946, "400 K": 1.03, "500 K": 1.08, "600 K": 1.11}}, "dielectric_response": {"method": "Perturbation theory in r²SCAN+rVV10 by our DFT code, on a shifted 2×2×2 mesh, with the ions' part from the harmonic modes at Γ. One soft mode can dominate that part in a cell.", "known_error": "These weren't themselves checked against measurements. In 356 oxide cells both constants were a median 2% above those of a method in VASP, whose static constant erred by about 25% against measured oxides. That one was 1.6 to 1.8 times too high for five of nine films with much La or Zr, and only 0.4 to 0.6 of the four highest measured constants, those of Nb₂O₅, SrTa₂O₆, LaLuO₃ and a bismuth borate.", "electronic_dielectric_constant": 4.81, "static_dielectric_constant": 23.6, "mean_born_charges_e": {"Hf": 5.21, "Lu": 3.86, "O": -2.59, "Ti": 4.86, "Zr": 5.21}}, "notes_on_the_results": {"remarks": ["1 of the 6 melts showed Bragg peaks at first, and ended amorphous only when cooled again, faster."]}, "run_times": ["r²SCAN+rVV10 relaxation, perturbation theory with a field and Allen–Feldman sums in our DFT code (100 atoms): 664 s on 16 vCPUs (AMD EPYC)."]}